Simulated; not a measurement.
{"formula": "InBO2", "space_group": "P4_1", "property": "refractive index and optical absorption", "method": {"name": "r²SCAN by independent particles, moved to HSE06's gap, without excitons, local fields, phonons or spin–orbit coupling", "program": "dft", "known_error": "In our tests on 54 crystals with direct gaps over 1.2 eV, it missed the refractive index measured below the gap by 3% on average, while Abbe numbers were about a quarter too high, and absorption near the edge was often only half the measured."}, "notes": ["The onsets share the error of HSE06's gap. In our tests on 31 oxides and halides of Zn, Cd, Ga, In, Ge, Sn or Sb, HSE06's gap was nearly always narrower than the measured one, by 0.55 eV on average.", "Coordinates of k are in the reciprocal axes of the conventional cell.", "The remaining notes are on the crystal's structure and ground state.", "The gap of an oxide of Zn, Cd, In or tetravalent Sn in r²SCAN is often half the real one."], "caution": "The crystal's structure or ground state is in some doubt; see the notes after the results.", "structure": {"cell": {"a": 7.296, "c": 9.144}, "sites": [["In", "4a", -0.0103, 0.252, 0], ["In", "4a", 0.2304, 0.2884, 0.336], ["B", "4a", 0.1357, 0.4655, 0.7729], ["B", "4a", 0.394, 0.5399, 0.6053], ["O", "4a", 0.0436, 0.5437, 0.3105], ["O", "4a", 0.1957, 0.5049, 0.6336], ["O", "4a", 0.2628, 0.427, 0.8813], ["O", "4a", 0.4311, 0.4919, 0.4537]], "relaxed_in": "r²SCAN", "starting_structure": "a calculated one from the Alexandria database"}, "values": {"refractive_index_at_long_wavelengths": 2.27, "electronic_permittivity": 5.16, "refractive_index_at_589_nm": 2.64, "refractive_index_at_589_nm_by_polarisation": {"across c": 2.42, "along c": 3.03}, "birefringence_at_long_wavelengths": 0.29, "birefringence_at_589_nm": 0.617, "abbe_number": null, "onset_of_direct_absorption_at_1_per_μm_eV": 2.14, "onset_above_band_gap_eV": 0.12, "onset_of_direct_absorption_at_10_per_μm_eV": 2.76, "direct_absorption_at_589_nm_per_μm": 0, "efficiency_of_an_ideal_solar_cell_0.5_μm_thick_by_direct_absorption_percent": 17.2}, "ground_state": {"method": "r²SCAN", "program": "dft", "energy_above_hull_meV_per_atom": 76, "magnetic_order": "none"}, "notes_on_the_results": {"notes": ["Every transition is moved up by 0.37 eV, which makes the least direct gap 2.13 eV, as in HSE06. The band gap in HSE06 is 2.02 eV, and without phonons nothing is absorbed between the two.", "The transition across r²SCAN's least direct gap, at a point near k = (0.5, 0.17, 0), is weak: its Kane energy 2|p|²/m is 0.14 eV, as a mean over polarisations (0.10 across c and 0.20 along c). The first transition at that point whose mean Kane energy is 1 eV or more lies 0.66 eV higher.", "The polarisations' onsets lie close together: their spread, from where one reaches 1 per μm to where all do, is 0.02 eV.", "Up to 9 eV, the mean ε₂, smoothed by 0.1 eV, has peaks of 7.6 at 3.6 eV, 5.6 at 4.9 eV and 2.8 at 6.6 eV.", "The mean index rises by 0.3716 from 656 to 486 nm, for an Abbe number of 4.4, which doesn't count, since the crystal absorbs at or near those wavelengths.", "Sunlight (AM1.5G) offers 14.1 mA/cm² above the band gap of 2.02 eV, of which a film 500 nm thick on a mirror, with no reflection at its front, absorbs 10.9 by direct transitions. With only the radiative loss of a perfect absorber with that gap, a film's efficiency would be 17.2%.", "The remaining notes are on the crystal's structure and ground state.", "The crystal's relaxation moved far from the starting structure."]}, "run_times": {"this_property": ["HSE06 single point with band energies (32 atoms, 32 k-points, bands at 1 k-point): 48 s on 16 vCPUs (AMD EPYC).", "r²SCAN single point with independent-particle optics (32 atoms, 36 k-points, 18-point k-mesh for the optics, 213 bands, k·p interpolation between the k-points): 71 s on 4 vCPUs (AMD EPYC).", "r²SCAN single point with independent-particle optics (32 atoms, 36 k-points, 1 k-point for the optics, 47 empty bands): 44 s on 4 vCPUs (AMD EPYC).", "Together these used 20 vCPU-minutes."]}}